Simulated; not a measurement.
{"material": "P-3m1 Ca(OH)₂(0001) on Fm-3m NbN(100)", "what": "A dielectric film's permittivity, and the inverse capacitance of its ideal interface, calculated in r²SCAN+rVV10", "check_against_measurements": "The interface capacitance from this method failed its check against measurements, so it is only an ideal, abrupt interface's and shouldn't be taken for a real device's. On six measured capacitors it did worse than guessing, being about 60 m²/F too low for two of amorphous Al₂O₃, for which sapphire stood in, and from 7 too low to 9 too high for the others. The permittivities were far better than guessing, but also missed the bars that were set beforehand: the static one through a few crystals with soft modes, and the electronic one narrowly.", "cell": {"method": "Both lattices are from r²SCAN+rVV10 in VASP, and the electrode is strained to fit the film. This is the pair's smallest fit, whose faces needn't be those that would grow. The learned potential PET-MAD, with D3's dispersion, relaxed 32 placings and chose the endings and how the two lie. r²SCAN+rVV10 in our DFT code then relaxed the stack to 0.01 eV/Å, within any symmetry that it nearly had, and with the electrode's last 3 Å held where that potential left it. The DFT runs have no spin. It wasn't searched for unstable modes, and nothing tests whether the two would react.", "film": {"bulk_lattice_lengths_A": [3.573, 3.573, 4.729], "atoms": 125, "thickness_between_outer_atoms_A": 23.0, "plane_at_the_interface_before_relaxing": "5 H"}, "electrode": {"bulk_lattice_lengths_A": [4.404, 4.404, 4.404], "atoms": 60, "thickness_between_outer_atoms_A": 9.4, "plane_at_the_interface_before_relaxing": "6 Nb and 6 N", "strain_in_the_plane": "−0.7% and −4.4%"}, "shortest_distance_across": "1.75 Å, from the electrode's N to the film's H"}, "with_frozen_ions": {"method": "r²SCAN+rVV10, with electrons and then holes drawn in by a charged sheet over the film. The ions are frozen.", "program": "our DFT code", "no_value": "The gate changed the filling of the film's own levels by more than our limit, which is 2% of the added carriers, with both electrons and holes. That says nothing of a real stack's leakage, since this functional's gaps are too narrow and the levels may belong to the film's cut faces."}, "bulk_crystal": {"method": "The dielectric response of the film's bulk crystal in r²SCAN+rVV10, along the film's normal, at 0 K and in a fixed cell", "program": "our DFT code", "known_error": "Against measurements, the electronic value was 5% too high on average (41 crystals). The static one was a median of 5% off (43), but up to 60% too high where a mode is soft, and over three times too high in rutile.", "warnings": ["Some of these results are doubtful; see the notes after them."], "pressure_at_this_lattice_GPa": 0.1, "static_permittivity": 4.34, "electronic_permittivity": 2.49, "notes_on_the_results": {"warnings": ["The static dielectric tensor may be off by 0.2% because a polar mode is soft. Rerun with .accuracy('high') and without any SCF tolerance, then compare the two tensors."]}}, "structure": {"about": "As relaxed above. The first 125 atoms are the film's.", "cell_in_the_plane_A": [[0.0, 6.188], [-8.932, -3.094]], "symbols": "H O Ca O H H O Ca O H H O Ca O H H O Ca O H H O Ca O H H O Ca O H H O Ca O H H O Ca O H H O Ca O H H O Ca O H H O Ca O H H O Ca O H H O Ca O H H O Ca O H H O Ca O H H O Ca O H H O Ca O H H O Ca O H H O Ca O H H O Ca O H H O Ca O H H O Ca O H H O Ca O H H O Ca O H H O Ca O H Nb N Nb N Nb N Nb N Nb N Nb N Nb N Nb N Nb N Nb N Nb N Nb N Nb N Nb N Nb N Nb N Nb N Nb N Nb N Nb N Nb N Nb N Nb N Nb N Nb N Nb N Nb N Nb N Nb N Nb N", "positions_A": "-5.38 1.03 39.80; -5.38 1.02 38.84; -7.16 -0.01 37.71; -7.16 2.05 36.56; -7.18 2.05 35.60; -5.39 1.04 35.05; -5.38 1.02 34.08; -7.16 -0.01 32.95; -7.16 2.05 31.80; -7.20 2.04 30.83; -5.40 1.06 30.29; -5.38 1.03 29.32; -7.16 -0.01 28.19; -7.16 2.05 27.04; -7.26 2.02 26.08; -5.42 1.13 25.53; -5.37 1.05 24.57; -7.16 0.00 23.47; -7.16 2.05 22.27; -7.47 1.93 21.36; -5.64 1.33 20.75; -5.37 1.12 19.85; -7.15 0.05 18.65; -7.13 2.08 17.61; -7.50 2.57 16.85; -1.80 1.03 39.80; -1.80 1.02 38.84; -3.59 -0.01 37.71; -3.59 2.05 36.56; -3.59 2.04 35.60; -1.79 1.04 35.05; -1.80 1.02 34.08; -3.59 -0.01 32.95; -3.59 2.05 31.79; -3.59 2.03 30.83; -1.78 1.05 30.29; -1.80 1.03 29.33; -3.59 -0.01 28.20; -3.59 2.05 27.03; -3.59 2.00 26.07; -1.75 1.10 25.53; -1.80 1.04 24.57; -3.59 0.00 23.45; -3.58 2.06 22.26; -3.70 1.88 21.32; -1.69 1.51 20.74; -1.75 1.21 19.83; -3.52 -0.02 18.98; -3.55 1.73 17.39; -4.37 1.39 17.01; -3.59 4.11 39.80; -3.59 4.11 38.84; -5.38 3.08 37.71; -5.38 -1.04 36.56; -5.37 -1.03 35.60; -3.59 4.10 35.04; -3.59 4.11 34.08; -5.38 3.08 32.94; -5.38 -1.04 31.80; -5.36 -1.02 30.84; -3.59 4.08 30.28; -3.59 4.11 29.32; -5.38 3.09 28.17; -5.38 -1.04 27.04; -5.34 -0.97 26.08; -3.60 4.05 25.50; -3.59 4.11 24.54; -5.37 3.10 23.38; -5.39 -1.01 22.29; -5.33 -0.82 21.35; -3.40 3.71 20.60; -3.47 3.98 19.68; -5.31 3.15 18.53; -5.35 -0.92 17.57; -5.02 -0.43 16.78; -7.16 -2.07 39.80; -7.16 -2.07 38.84; -8.95 3.08 37.71; -8.95 -1.04 36.56; 0.00 2.05 35.60; -7.14 -2.08 35.04; -7.16 -2.07 34.08; -0.02 -0.01 32.95; -0.02 2.05 31.80; 0.02 2.04 30.83; -7.12 -2.08 30.29; -7.16 -2.07 29.32; -0.02 -0.01 28.19; -0.02 2.05 27.04; 0.08 2.02 26.08; -7.05 -2.12 25.53; -7.15 -2.07 24.57; -0.02 0.00 23.46; -0.01 2.07 22.27; -8.64 -1.19 21.36; -6.80 -2.07 20.75; -7.06 -2.00 19.82; 0.00 6.17 18.95; -8.86 -1.24 17.40; -8.14 -1.74 16.97; -8.95 1.02 39.80; -8.95 1.02 38.84; -1.80 3.08 37.71; -1.80 5.15 36.56; -1.81 5.16 35.60; -0.04 4.11 35.04; -0.02 4.12 34.08; -1.80 3.08 32.94; -1.80 5.15 31.80; -1.82 5.17 30.84; -0.06 4.10 30.29; -0.02 4.12 29.32; -1.80 3.09 28.17; -1.80 5.15 27.04; -1.85 5.20 26.08; -0.12 4.07 25.54; -0.03 4.12 24.58; -1.80 3.09 23.40; -1.80 5.16 22.31; -1.78 5.20 21.35; -0.27 3.70 20.64; -0.06 4.03 19.76; -1.76 3.08 18.23; -1.77 5.33 17.72; -1.79 -0.35 16.88; -6.22 -1.39 6.30; -7.71 0.16 6.00; -7.72 0.17 8.23; -6.23 -1.38 8.45; -6.14 -1.30 10.71; -7.75 0.04 10.45; -7.72 0.31 12.67; -6.35 -1.34 12.87; -6.19 -1.43 14.95; -7.70 0.21 15.03; -6.22 1.71 6.30; -7.71 3.25 6.00; -7.72 3.26 8.23; -6.23 1.71 8.45; -6.34 1.68 10.72; -7.70 3.33 10.65; -7.72 3.20 13.03; -6.09 1.74 12.85; -6.33 1.82 14.92; -7.80 3.38 15.32; -0.27 1.71 6.30; -1.76 3.25 6.00; -1.77 3.26 8.23; -0.28 1.71 8.45; -0.39 1.65 10.72; -1.78 3.31 10.68; -1.76 3.17 13.07; -0.16 1.75 12.91; -0.37 1.87 15.03; -1.77 3.41 15.42; -0.27 4.80 6.30; -1.76 0.16 6.00; -1.77 0.17 8.23; -0.28 4.81 8.45; -0.16 4.76 10.71; -1.73 0.04 10.46; -1.78 0.32 12.68; -0.41 4.84 12.88; -0.25 4.87 14.92; -1.80 0.22 15.05; -3.25 1.71 6.30; -4.74 3.25 6.00; -4.74 3.26 8.23; -3.25 1.71 8.45; -3.16 1.66 10.73; -4.74 3.24 10.67; -4.75 3.40 13.05; -3.38 1.75 12.89; -3.21 1.85 15.01; -4.79 3.22 15.35; -3.25 4.80 6.30; -4.74 0.16 6.00; -4.74 0.17 8.23; -3.25 4.81 8.45; -3.34 4.88 10.73; -4.75 0.29 10.45; -4.73 0.07 12.67; -3.13 4.83 12.90; -3.33 4.75 14.95; -4.75 0.20 15.02"}, "run_times": ["structure search with the learned potential PET-MAD and D3 (185 atoms): 486 s on 16 vCPUs (AMD EPYC).", "r²SCAN+rVV10 relaxation of the stack in our DFT code (185 atoms): 570 s on 32 vCPUs (AMD EPYC).", "r²SCAN+rVV10 gating of the stack with frozen ions in our DFT code, 2 runs (185 atoms): 646 to 671 s each on 32 vCPUs (AMD EPYC).", "r²SCAN+rVV10 dielectric response of the bulk crystal in our DFT code (5 atoms): 19 s on 16 vCPUs (AMD EPYC)."]}